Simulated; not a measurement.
{"formula": "Ti2VPd", "space_group": "Ama2", "property": "magnetocrystalline anisotropy and orbital moments", "method": {"name": "r²SCAN with spin–orbit coupling, in the projected form, by second variation, summed by tetrahedra, without the spins' canting", "program": "dft", "known_error": "On 20 ferromagnetic metals in our tests, given their measured structures and orders, it had the measured easy direction for 16 and the anisotropy constant within a factor of two for 10, but another order can reverse its sign. r²SCAN has no unique form for spins that can tilt. On 60 random magnets with small cells, in the DFT code but with smearing, older PAW data and coarser k-meshes, the spin–orbit part in its multicollinear form, which we trust less, differed from the projected form's by a median of 21%, and had the other sign for 6."}, "notes": ["The anisotropy is for 0 K, and includes the dipolar energy. We haven't tested the orbital moments against measurements.", "An element's sites are numbered as they come in the structure.", "The remaining notes are on the crystal's structure and ground state.", "r²SCAN can give a metal moments that are too large, or that the real one lacks, and can choose the wrong order."], "values": {"anisotropy_constant_MJ_per_m3": 0.3, "anisotropy_energy_meV_per_magnetic_atom": 0.11, "easy_axis": "c", "hard_axis": "a", "direction_is_clear_of_the_k_point_error": true, "orbital_moments_μB": {"spins along c": {"V": -0.025, "Pd": 0.004}, "spins along b": {"V": -0.022, "Pd": 0.004}}}, "structure": {"cell": {"a": 4.963, "b": 7.085, "c": 7.011}, "sites": [["Ti", "4a", 0, 0, 0], ["Ti", "4b", 0.25, 0.1277, 0.3872], ["V", "4b", 0.25, 0.3802, 0.137], ["Pd", "4b", 0.25, 0.2573, 0.7576]], "relaxed_in": "r²SCAN", "starting_structure": "a calculated one from the Open Quantum Materials Database"}, "ground_state": {"method": "r²SCAN", "program": "dft", "energy_above_hull_meV_per_atom": 53, "magnetic_order": "antiferromagnetic"}, "notes_on_the_results": {"notes": ["In the calculated order, spins are opposed in all of the V–V pairs at 3.01 Å. The real crystal's pattern can be another.", "Spin–orbit coupling is added to the collinear state by second variation. In r²SCAN the spin moments within atomic spheres are Ti2 ±0.07, V ±1.50, Pd ±0.05 μB.", "The easiest direction is c. Spins along b cost 0.115 meV per magnetic atom more, and along a, the hardest, 0.141. The barrier between the first two is K = 0.298 MJ/m³, to within about 0.023 from the k-points and how they are summed.", "In meV per magnetic atom, the energy along b less that along c is made of +0.087 from spin–orbit coupling in second variation with smearing, +0.018 from removing the smearing and +0.010 from the dipolar fields between the atoms (without a sample's shape). Half the change in each element's spin–orbit energy is Ti +0.008, V +0.009, Pd +0.067. That splits what two elements cause together equally between them, and would add up to the first part if second order were exact.", "Orbital moments are means over a site's atoms, projected on orthogonalised (Löwdin) atomic orbitals, in second variation, and positive where parallel to the atom's spin.", "The dipolar part is summed over the spin density of the run without spin–orbit coupling. It leaves out each atom's field on itself, taking an atom to be all the points that lie nearest to it. With touching spheres as the atoms, it would be +0.011 meV per magnetic atom, in place of +0.010.", "In its projected form, r²SCAN sees the spin density only along the direction that is being tested, so a tilt of the spins away from that direction has no exchange field. Symmetry lets the spins cant when they lie along some of these directions. The projected form leaves out the energy of that canting, which can exceed the whole anisotropy, and reverse its sign.", "The finest k-mesh has 2,000 points. The directions' energies are summed on it by tetrahedra, which have no smearing but converge more slowly with the k-mesh. The density, the spin and orbital moments and the elements' shares have a Gaussian smearing of 0.1 eV. The PAW data and the cutoff, of 429 eV, are the defaults of the DFT code.", "The remaining notes are on the crystal's structure and ground state.", "The crystal lies 53 meV per atom above another structure of this formula, one from OQMD in space group P4/mmm."]}, "run_times": {"this_property": ["r²SCAN single point (16 atoms, 250 k-points, spin-polarised): 48 s on 8 vCPUs (Intel Xeon).", "NumPy and SciPy, dipolar sum over the spin density: 5 s on 8 vCPUs (Intel Xeon).", "r²SCAN single point with force-theorem magnetic anisotropy, continued from the converged state (16 atoms, 250 k-points, 2,000-point k-mesh for the non-self-consistent bands, spin-polarised): 11 min on 8 vCPUs (Intel Xeon).", "Together these used 95 vCPU-minutes."]}}